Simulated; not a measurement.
{"formula": "Ba8As5I", "space_group": "I-4", "property": "band gap", "method": {"name": "HSE06, without phonons or spin–orbit coupling, but for the values that name the coupling", "program": "dft", "known_error": "In our tests on 150 semiconductors to which it gave 1 to 4 eV, HSE06 missed the measured gap by 0.3 eV on average, and was up to about 1 eV too narrow in ionic ones."}, "notes": ["The change that spin–orbit coupling makes to the gap is from HSE06 made self-consistent with it.", "In our tests on 16 gaps under 4 eV, HSE06 with the coupling was 0.2 eV narrower than measured on average, and it can be 1 eV narrower in an ionic crystal."], "structure": {"cell": {"a": 10.047, "c": 9.964}, "sites": [["Ba", "8g", 0.0667, 0.3095, 0.9334], ["Ba", "8g", 0.0803, 0.1633, 0.3097], ["As", "2a", 0, 0, 0], ["As", "8g", 0.1328, 0.2454, 0.6228], ["I", "2c", 0, 0.5, 0.25]], "relaxed_in": "r²SCAN+rVV10", "starting_structure": "a calculated one from the Alexandria database"}, "values": {"band_gap_eV": 1.67, "gap_type": "direct", "valence_top_at": "Γ", "conduction_bottom_at": "Γ", "least_direct_gap_eV": 1.67, "band_gap_with_spin_orbit_eV": 1.6, "least_direct_gap_with_spin_orbit_eV": 1.6}, "ground_state": {"method": "r²SCAN+rVV10", "program": "dft", "energy_above_hull_meV_per_atom": 0, "band_gap_eV": 1.35, "band_gap_with_spin_orbit_eV": 1.29, "magnetic_order": "none"}, "run_times": {"this_property": ["HSE06 single point with band energies (14 atoms, 3×3×3 k-mesh, bands at 5 k-points): 1.8 min on 16 vCPUs (Intel Xeon).", "HSE06 single point (14 atoms, 2×2×2 k-mesh): 14 s on 16 vCPUs (Intel Xeon).", "HSE06+SOC single point (14 atoms, 2×2×2 k-mesh): 2.1 min on 16 vCPUs (Intel Xeon).", "Together these used 67 vCPU-minutes."]}}